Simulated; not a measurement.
{"formula": "AgGaTe2", "space_group": "I-42d", "property": "point defect", "of": {"defect": "Si on Ga's site"}, "method": {"name": "r²SCAN+rVV10 supercell at one k-point, searched from several starting structures in PBEsol, corrected for its size, and set against HSE06's band edges, with the energies of the states that are stable or nearly so from a larger supercell of 96 atoms", "program": "VASP 6.6.1, with our DFT code for the band edges and the permittivity, and pydefect 0.10.1 for the correction", "known_error": "Twenty donors' levels were 0.15 eV from measured ones on average, but the seven deeper than 0.1 eV were 0.4 off and the worst 1.4; formation energies were 0.5 eV off for Schottky and Frenkel pairs, nearly all in halides, and a like calculation of neutral oxygen vacancies was 0.8 eV off; those tests had no larger supercell."}, "notes": ["Charges from +1 to −1 were calculated, in a supercell of 48 atoms whose images lie 11.7 Å apart. There, at one mean-value k-point, away from Γ, VASP relaxed twelve defect structures with PBEsol, and then, with r²SCAN+rVV10, the best at each charge that the defect held. A relaxation stops, often at its first step in the second functional, once it is predicted to gain under 4 meV more in the first or 8 meV in the second, and that gain is counted. One that runs out of steps may have up to 50 meV left. The size correction (after Kumagai and Oba) uses a static permittivity of 11.9 to 12.3 by axis.", "Only the nearest neighbours are listed, so longer bonds may be left out.", "The remaining notes are on the crystal's structure and ground state.", "r²SCAN+rVV10 puts Cu's and Ag's filled d levels too high, so such a compound's gap is typically 0.6 to 1.1 eV too narrow, and can close.", "With spin–orbit coupling a gap in r²SCAN+rVV10 is usually too narrow, so it needn't be nearer the real one than the gap without."], "caution": "The crystal's structure or ground state is in some doubt; see the notes after the results.", "values": {"host_band_gap_eV": 1.24, "stable_charges": [1, -1], "further_charges_may_be_stable": true, "transition_levels": [{"charges": "+1/-1", "above_valence_band_eV": 1.12, "below_conduction_band_eV": 0.12}], "formation_energy_with_fermi_level_at_valence_band_top_eV": {"+1": 0.0, "0": 1.18, "-1": 2.24}, "formation_energy_with_fermi_level_in_mid_gap_eV": 0.62, "growth_for_these_energies": {"favours_the_defect": "most", "chemical_potentials_from_elements_at_0_K_eV": {"Si": 0.0, "Ga": -0.83}, "in_equilibrium_with": ["elemental Si", "solid Ag₂Te from the Materials Project", "solid AgGaSiTe₄ from our own calculations"]}, "capture_of_a_carrier": {"charge_before": -1, "captures": "hole", "zero_phonon_line_eV": 1.07, "relaxation_energy_eV": 0.6, "mean_phonon_energy_meV": null, "huang_rhys_factor": null, "classical_barrier_to_nonradiative_capture_eV": null, "emission_peak_if_radiative_eV": 0.47, "emission_width_at_300_K_eV": 0.42}}, "structure": {"cell": {"a": 6.327, "c": 12.049}, "sites": [["Ag", "4a", 0, 0, 0], ["Ga", "4b", 0, 0, 0.5], ["Te", "8d", 0.2685, 0.25, 0.125]], "relaxed_in": "r²SCAN+rVV10", "starting_structure": "a measured one from the Crystallography Open Database"}, "ground_state": {"method": "r²SCAN+rVV10", "program": "our DFT code", "energy_above_hull_meV_per_atom": 0, "magnetic_order": "none"}, "notes_on_the_results": {"notes": ["Aligned by the mean electrostatic potential, HSE06's valence-band top lies 0.27 eV below r²SCAN+rVV10's, and its conduction-band bottom 0.22 eV above r²SCAN+rVV10's, whose gap is 0.76 eV with the supercell's settings. These values leave out spin–orbit coupling, which narrows the ground state's gap by 0.18 eV. Unless it is said below, a deep level stays put while those edges move, so its depth changes by that edge's shift.", "With r²SCAN+rVV10, VASP also relaxed the states that are stable or nearly so in a larger supercell, of 96 atoms whose images lie 14.7 Å apart, and corrected them likewise. That changed their energies by +0.01 eV at +1, −0.01 eV at 0 and +0.06 eV at −1. The results include those changes, while the structures, the relaxation that follows a capture and any other state's energy are the first cell's. Counting from the valence-band top, the first cell alone gave (+1/−1) at 1.09 eV.", "The level (+1/−1) takes more than one electron at once, but there the charge 0 lies 0.06 eV higher, so near that a negative U isn't shown.", "At a charge of +1, it has 4 Te at 2.56 Å, where Ga had 4 Te at 2.63 Å. At a charge of −1, it has 3 Te at 2.70 Å, 2 Ag at 2.71 to 3.10 Å and 1 Ga at 3.27 Å, where Ga had 4 Te at 2.63 Å (of which 1 Te is now 4.27 Å away), and lies 1.9 Å off the site.", "At a charge of −1 the defect can capture a hole from the valence-band top, which frees 1.07 eV. The atoms then rearrange, by 13.7 amu^½ Å in mass-weighted distance, and give 0.60 eV to phonons, so the emission peaks at 0.47 eV. Of that relaxation, 0.03 eV is the correction for the cell's size, mostly for the ions' polarisation beyond it. The motion and its forces are only those within the cell. An atom moves by 1.5 Å or more, so that distance is too long if a like site lies nearer. By the forces that set off that motion, the phonons' mean energy is 8 meV, and so the Huang–Rhys factor is 76. That makes the band 0.16 eV wide at half its height in the cold, and 0.42 eV at 300 K. The two states' parabolas cross 0.09 eV up, which is the classical barrier to capture without light. Any error in HSE06's gap passes into these energies. This capture is at the level (0/−1), 1.07 eV above the valence-band top and 0.18 eV below the conduction-band bottom. That isn't among the levels above, since the state at a charge of 0 misses being stable by 0.06 eV where it comes nearest. In that state, with one unpaired electron and 73% of the atoms' spin on one Si and four Te, it has 4 Te at 2.65 Å, where Ga had 4 Te at 2.63 Å. One pair of parabolas doesn't describe so long a move, so the phonons' energy, the Huang–Rhys factor and the barrier can't be trusted. In our tests in GaN, this method's emission peaks were 0.15 to 0.9 eV too low.", "The remaining notes are on the crystal's structure and ground state.", "Learned potentials relaxed some other structures of this formula and put them higher, and DFT didn't calculate them, so one may still be lower."]}, "run_times": {"this_property": ["Our DFT code, r²SCAN single point, 2 runs (8 atoms): 6 s (36 k-points) and 11 s (147 k-points) on 4 vCPUs (AMD EPYC).", "Our DFT code, r²SCAN single point with band energies, 3 runs (8 atoms): from 11 s (5×5×5 k-mesh, bands at 3 k-points) to 21 s (5×5×5 k-mesh, bands at 61 k-points) on 4 vCPUs, summing to 43 s.", "Our DFT code, HSE06 single point with band energies (8 atoms, 75 k-points, bands at 1 k-point): 46 s on 16 vCPUs (Intel Xeon 6975P-C).", "Our DFT code, HSE06 single point (8 atoms, 75 k-points): 53 s on 16 vCPUs (Intel Xeon).", "Our DFT code, r²SCAN DFPT Γ-point phonons, permittivity and Born charges with their ground state (8 atoms, 147 k-points, further k-points of its own for the field's response): 2.3 min on 16 vCPUs (AMD EPYC).", "pydefect, finite-size charge corrections, 15 runs: 2 to 3 s each on 4 vCPUs, summing to 35 s.", "Its runs, timed or not, include those on the perfect crystal, and any on an element, but not those behind its hull of competing phases."]}}